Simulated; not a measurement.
{"formula": "Ga8SbAs7", "space_group": "F-43m", "property": "barrier to an ion's migration", "of": {"ion": "Ga", "charge": 3, "mechanism": "vacancy", "path": "the easiest"}, "method": {"name": "r²SCAN in a supercell, on paths from nudged elastic bands in the learned potential PET-MAD", "program": "The DFT code, with UPET 0.3.1 and ASE 3.30 for the paths", "known_error": "Ions with a charge of over 2, whose supercells err more, weren't tested against measurements, but plain r²SCAN missed 15 measured barriers of other vacancies by 0.12 eV on average."}, "notes": ["The values leave out spin–orbit coupling.", "The remaining notes are on the crystal's structure and ground state.", "With spin–orbit coupling a gap in r²SCAN is usually too narrow, so it needn't be nearer the real one than the gap without."], "caution": "Some of these results are doubtful; see the notes after them.", "structure": {"cell": {"a": 11.455}, "sites": [["Ga", "16e", 0.1295, 0.1295, 0.1295], ["Ga", "16e", 0.6247, 0.6247, 0.6247], ["Sb", "4a", 0, 0, 0], ["As", "4b", 0.5, 0.5, 0.5], ["As", "24g", 0.0001, 0.25, 0.25]], "relaxed_in": "r²SCAN", "starting_structure": "an ordered model of a disordered alloy, made by putting other elements into a structure from the Materials Project or the Crystallography Open Database and relaxing it with the learned potential PET-OMat"}, "values": {"barrier_eV": null}, "ground_state": {"method": "r²SCAN", "program": "dft", "energy_above_hull_meV_per_atom": 18, "magnetic_order": "none"}, "notes_on_the_results": {"notes": ["No barrier is given, since with the charge of Ga as a simple ion, the saddle's supercell has no gap left, so either that isn't its charge or the supercell is too small.", "The search ran in the learned potential PET-MAD, in a supercell of 64 atoms that repeats every 11.5 Å, with the crystal's lattice held. The vacancy is made by removing Ga³⁺, against a uniform background charge. A real vacancy may take a lower charge than that.", "As the potential relaxes it, without DFT, the vacancy is lowest at Ga1. It is 0.35 eV higher at Ga2.", "Energies are counted from the vacancy's lowest form, and the potential's values, with the same correction for the cell's size, are in brackets. Those come from structures that the potential relaxed and DFT didn't. The vacancy's hops calculated in r²SCAN are one from Ga1 to Ga1, of 3.90 Å along ⟨110⟩, with its saddle at 1.83 eV (1.82); one from Ga1 to Ga1, of 4.20 Å along ⟨110⟩, at 2.06 eV (1.69).", "The potential's own energies, on structures that it relaxed and DFT didn't, give 1.82 eV. Taken as they stand, DFT's give a path in all three directions at 2.06 eV, which includes −0.04 eV for the cell's size, from structures that the potential relaxed and DFT didn't. That figure fails a check, so it may be far off, and doesn't count as a value.", "In the supercell the potential has 1.83 eV for the saddle that limits its own easiest path, and on the same structures, with no atom moved, a second potential, PET-OMat, has 1.53 eV.", "The remaining notes are on the crystal's structure and ground state.", "Without spin–orbit coupling, a narrow gap in r²SCAN of a compound of Sb, Te, Hg or Tl can be too wide as well as too narrow."]}, "run_times": {"this_property": ["The learned potential PET-MAD, relaxations and nudged elastic bands for a vacancy's hops (63 atoms, at least 5 paths, minima and saddles relaxed again with 255 atoms): 3.9 min on 16 vCPUs (Intel Xeon).", "The learned potential PET-MAD, finite-difference Hessian to precondition DFT's steps, 3 runs (63 atoms): 43 to 73 s each on 4 vCPUs (AMD EPYC), summing to 3.1 min.", "r²SCAN single point, 7 runs (63 atoms, 4 k-points, charged cell): 26 to 40 s each on 4 vCPUs (AMD EPYC), summing to 3.9 min.", "r²SCAN single point, 7 runs (63 atoms, 4 k-points, charged cell): 17 to 20 s each on 16 vCPUs, summing to 2.1 min.", "Together these used 2.1 vCPU-hours."]}}